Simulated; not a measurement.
{"formula": "NaSr2PuTe4", "space_group": "P2/m", "property": "magnetic ground state among collinear orders", "method": {"name": "r²SCAN+rVV10", "program": "dft", "known_error": "On compounds of Ce, Yb and the actinides in our tests, it told rightly whether a magnet has a net moment or is an antiferromagnet in 29 of 41, and gave moments to 30 of 43 that have no magnetic order."}, "notes": ["The moments are spins alone, and a site's is that within a sphere whose radius is about 0.4 of its atom's shortest bond.", "A label such as Te2 counts that element's sites, in the structure's order.", "The values with spin–orbit coupling rest on a further run, with no atom moved and the spins started along c. All the others leave it out. A small change in an actinide's spin doesn't show that the coupling matters little.", "A partly filled 5f shell has several states in r²SCAN, and a calculation can end in one that is up to 0.1 eV per atom above the lowest, with another gap and another ranking of the magnetic orders.", "The moments on plutonium are the spins alone, without the orbital moment, which opposes the spin and is usually as large or larger. The real moments on plutonium, and their order, may be quite different, or they may vanish. With five 5f electrons plutonium's real moment is about 1 μB at most, and with six it is zero, so a larger spin here doesn't mean a larger real moment.", "With moments on an open 5f shell, the gap in r²SCAN+rVV10 was typically one to two thirds of HSE06's in our tests, both without spin–orbit coupling, which may narrow them."], "caution": "Some of these results are doubtful; see the notes after them.", "structure": {"cell": {"a": 7.915, "b": 4.641, "c": 7.957, "beta": 109.08}, "sites": [["Na", "1a", 0, 0, 0], ["Sr", "1e", 0.5, 0.5, 0], ["Sr", "1g", 0.5, 0, 0.5], ["Pu", "1f", 0, 0.5, 0.5], ["Te", "2m", 0.2342, 0, 0.7413], ["Te", "2n", 0.2389, 0.5, 0.2536]], "relaxed_in": "r²SCAN+rVV10", "starting_structure": "a calculated one from the Alexandria database"}, "values": {"magnetic_order": "antiferromagnetic", "kind_of_order_is_decided_in_this_method": true, "net_moment_μB_per_formula_unit": 0.0, "site_moments_μB": {"Pu": [4.98, -4.98], "Te2": [0.03, -0.03]}, "with_spin_orbit": {"sizes_of_spin_moments_μB": {"Pu": 4.79}}, "without_it_on_the_same_k_points": {"sizes_of_spin_moments_μB": {"Pu": 4.98}}, "list_of_orders": [{"order": "the ground state's order (spins opposed in all of the Pu–Pu pairs at 4.64 Å, none at 7.91 Å and all at 7.96 Å)", "energy_meV_per_magnetic_atom": -1.7}, {"order": "spins opposed in all of the Pu–Pu pairs at 4.64 Å, all at 7.91 Å and none at 7.96 Å", "energy_meV_per_magnetic_atom": -1.6}, {"order": "spins opposed in all of the Pu–Pu pairs at 4.64 Å, none at 7.91 Å and none at 7.96 Å", "energy_meV_per_magnetic_atom": -1.2}, {"order": "spins opposed in all of the Pu–Pu pairs at 4.64 Å, all at 7.91 Å and all at 7.96 Å", "energy_meV_per_magnetic_atom": -1.2}, {"order": "parallel spins", "energy_meV_per_magnetic_atom": 0}]}, "ground_state": {"method": "r²SCAN+rVV10", "program": "dft", "energy_above_hull_meV_per_atom": 34}, "notes_on_the_results": {"notes": ["By their coarse meshes of k-points, the list's energies can be several meV off.", "Spins are opposed in all of the Pu–Pu pairs at 4.64 Å. The spins form alternating (011) layers, 3.9 Å apart.", "This is the lowest state found from eight collinear starts. The list's distances and energies, per Pu, are from rougher runs with fewer k-points, on the structure relaxed from parallel spins. With the full k-points, and relaxed only where that promised a gain, this state lies 1.5 meV per Pu below parallel spins. Relaxing this order promised next to no gain, so its structure is the one to which the parallel start relaxed. The list leaves out further states, from −1.0 up."]}}